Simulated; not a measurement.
{"formula": "Ba2CaAg6", "space_group": "P6/mmm", "property": "Bader charges", "method": {"name": "r²SCAN, with Bader's analysis of the density", "program": "our DFT code", "known_error": "In our tests on over 100 crystals, our DFT code's and VASP's mean charges of an element differed by 0.01 e in the median, and by about 0.3 e at most, in perchlorates, where our DFT code's match a calculation with all the electrons."}, "notes": ["A Bader charge is not an oxidation state: in a salt it's usually smaller, and in an alloy it also counts how the atoms share the space.", "Our own script averages the atoms' charges, and gives any maximum of the density on a bond between two like atoms of a non-metal or metalloid to those atoms.", "Electrons between the atoms, as in an electride, count as an atom's unless the density has a maximum there."], "structure": {"cell": {"a": 8.329, "c": 4.156}, "sites": [["Ba", "2c", "1/3", "2/3", 0], ["Ca", "1a", 0, 0, 0], ["Ag", "6k", 0.3285, 0, 0.5]], "relaxed_in": "r²SCAN", "starting_structure": "a calculated one from the Alexandria database"}, "values": {"mean_charges_e": {"Ba": 1.26, "Ca": 1.44, "Ag": -0.66}, "mean_basin_volumes_Å3": {"Ba": 27.6, "Ca": 16.8, "Ag": 29.6}}, "ground_state": {"method": "r²SCAN", "program": "our DFT code", "energy_above_hull_meV_per_atom": 41, "magnetic_order": "none"}, "run_times": {"this_property": ["Our DFT code, r²SCAN single point with Bader charges (9 atoms, 432 k-points): 26 s on 4 vCPUs (AMD EPYC)."]}}